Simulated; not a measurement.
{"formula": "V2Ni3B2", "space_group": "Cmmm", "property": "Bader charges", "method": {"name": "r²SCAN, with Bader's analysis of the density", "program": "our DFT code", "known_error": "In our tests on over 100 crystals, our DFT code's and VASP's mean charges of an element differed by 0.01 e in the median, and by about 0.3 e at most, in perchlorates, where our DFT code's match a calculation with all the electrons."}, "notes": ["Sites are numbered by element in the order of the structure's list, and are given only where an element's atoms differ by 0.05 e or more.", "A Bader charge is not an oxidation state: in a salt it's usually smaller, and in an alloy it also counts how the atoms share the space.", "Our own script averages the atoms' charges, and gives any maximum of the density on a bond between two like atoms of a non-metal or metalloid to those atoms.", "Electrons between the atoms, as in an electride, count as an atom's unless the density has a maximum there."], "values": {"mean_charges_e": {"V": 1.26, "Ni": -0.26, "B": -0.87}, "charges_of_unlike_sites_e": {"Ni1": -0.18, "Ni2": -0.3}, "mean_basin_volumes_Å3": {"V": 8.4, "Ni": 11.5, "B": 8.1}}, "structure": {"cell": {"a": 2.926, "b": 15.192, "c": 3.035}, "sites": [["V", "4i", 0, 0.1721, 0], ["Ni", "2a", 0, 0, 0], ["Ni", "4j", 0, 0.4193, 0.5], ["B", "4j", 0, 0.2807, 0.5]], "relaxed_in": "r²SCAN", "starting_structure": "a calculated one from the Alexandria database"}, "ground_state": {"method": "r²SCAN", "program": "our DFT code", "energy_above_hull_meV_per_atom": 82, "magnetic_order": "none"}, "run_times": {"this_property": ["Our DFT code, r²SCAN single point with Bader charges (7 atoms, 1,280 k-points): 21 s on 4 vCPUs (AMD EPYC)."]}}